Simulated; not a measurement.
{"property": "migration barrier, by several methods", "host": "In2O3", "host_structure": "bixbyite", "defect": "interstitial Ge", "charge": 2, "unpaired_electrons": 0, "definition": "The highest point of the lowest path that was found on which the guest can travel without end in at least one direction, counted from the defect's lowest form (a form is a relaxed local minimum), at a fixed charge and spin. As for diffusion in equilibrium, the path needn't pass through that form, though a guest that starts there has to get out of it first. The guest may take a host atom's site while that atom stays beside it (within 3.3 Å for the lowest form, unless the path has a lower one, and about 4.7 Å on the way, or 0.3 Å more in the larger cell). It leaves out the energy to form the defect, and any trapping at others. That path is r²SCAN's, for travel in all three dimensions. A rough first look in r²SCAN tried the charges +4, +2 and 0, and set aside 0, for which it had no lowest form that held its carriers. This one was taken as the lowest of the rest over part of the gap. It needn't be the stable one at a given Fermi level.", "in_every_method": "The structures are r²SCAN's, in fixed supercells on the host's r²SCAN lattice, and the other methods' values are at those. A method shares the doubts of those that it builds on. There is no zero-point, thermal or spin–orbit term, and the two functionals have no added dispersion term. The values are for supercells with no spin polarisation, and a state with opposite moments on two parts of the defect can be lower. A charged cell has a uniform background, and no correction, which would nearly cancel in a barrier.", "check_against_measurements": "The only measured barriers of interstitials in oxides were of H, Li and He in TiO₂, SnO₂ and In₂O₃. The methods agreed far better with each other than with those. The search can miss a lower form or path, which no later method would mend, and a measured barrier can include trapping or be along a harder direction.", "methods": [{"method": "r²SCAN", "program": "dft", "how": "Plane-wave PAW DFT, on the host's r²SCAN lattice, with the supercell fixed and all atoms free. Forms were relaxed from many starts and joined by climbing-image elastic bands, in r²SCAN at 420 eV, in 80 sites with one mean-value k-point. The search then went on from its low forms and hops in 320 sites with one mean-value k-point. In all it took 168 relaxations and 118 bands in r²SCAN. r²SCAN's barrier is from single points on the deciding structures, at 520 eV with 2×2×2 k-points. Those runs were made earlier, and aren't among the times below.", "known_error": "It missed 5 measured barriers in oxides by 0.42 eV on average (at worst 1.16 too low).", "barrier_eV": 0.93}, {"method": "HSE06", "program": "dft", "how": "r²SCAN's value, plus the change from r²SCAN to HSE06 in self-consistent single points, in 80 sites at 520 eV with one mean-value k-point.", "known_error": "It missed 5 measured barriers in oxides by 0.44 eV on average (at worst 1.17 too low).", "barrier_eV": 0.89}, {"method": "RPA+ on r²SCAN's orbitals", "program": "dft", "how": "r²SCAN's value, plus the change from r²SCAN to exact exchange with random-phase correlation and a local short-range correction, evaluated once on r²SCAN's orbitals. That is for the whole cell of 80 sites at 500 eV, without the cores' correlation, at the one k-point (½, ½, 0).", "known_error": "It missed 5 measured barriers in oxides by 0.47 eV on average (at worst 1.16 too low). Another k-point moved its change by up to 0.24 eV in a test with a small gap, and by 0.03 or less in four others.", "barrier_eV": 0.87, "each_run_with_its_scf": ["39.0 minutes on 32 vCPUs, with 23 GiB", "55.6 minutes on 32 vCPUs, with 23 GiB"]}, {"method": "RPA+ on HSE06's orbitals", "program": "dft", "how": "HSE06's value, plus the change from HSE06 to exact exchange with random-phase correlation and a local short-range correction, evaluated once on HSE06's orbitals. That is for the whole cell of 80 sites at 500 eV, without the cores' correlation, at the one k-point (½, ½, 0).", "known_error": "It missed 5 measured barriers in oxides by 0.47 eV on average (at worst 1.16 too low). Other k-points moved its change by up to 0.05 eV in five hops in Si and Ge.", "barrier_eV": 0.85, "each_run_with_its_scf": ["66.3 minutes on 32 vCPUs, with 29 GiB", "32.8 minutes on 32 vCPUs, with 29 GiB"]}, {"method": "CCSD(T) embedded in RPA+", "program": "dft", "how": "The value in RPA+ on HSE06's orbitals, plus the change when coupled cluster with singles, doubles and perturbative triples replaces it for 54 electrons on and around 1 Ge, 4 O and 1 In, in the same cell and at the same k-point. It keeps about 8 to 11 virtual natural orbitals for each occupied one, with an MP2 correction for more. The rest of the crystal stays in RPA+.", "known_error": "It missed 5 measured barriers in oxides by 0.46 eV on average (at worst 1.13 too low). A larger region or more virtual orbitals moved it by up to 0.03 eV in five simple closed-shell hops.", "barrier_eV": 0.88, "each_run_with_its_scf_and_rpa": ["89.5 minutes on 32 vCPUs, with 38 GiB", "128.1 minutes on 32 vCPUs, with 38 GiB"]}], "warnings_in_those_runs": {"correlation_precision": "With these settings, the correlated method runs partly below double precision."}, "structures": {"about": "r²SCAN's places in the smaller cell, in Å, of the atoms near the change, at the minimum and then at the saddle, where like atoms are paired by nearness. The saddle needn't lie beside the minimum, so the arrows needn't show a single hop, and an atom's periodic image may be nearer to the guest than the place that is shown. A star marks CCSD(T)'s region.", "unit_cell_ang": [[10.157, 0.0, 0.0], [0.0, 10.157, 0.0], [0.0, 0.0, 10.157]], "supercell_ang": [[0.0, 10.157, 0.0], [10.157, 0.0, 0.0], [0.0, 0.0, -10.157]], "atoms": ["Ge* 0.00 0.00 0.00 → -0.58 0.24 1.28", "O* -0.17 -0.31 2.71 → -0.60 -0.62 2.84", "O* -1.87 -0.14 0.19 → -2.09 -0.42 0.60", "O* 0.19 1.87 0.13 → 0.47 2.28 0.12", "O* 0.14 -0.20 -1.87 → 0.26 -0.28 -2.03", "In* 1.56 1.06 1.92 → 1.78 1.35 1.63", "In -1.07 -1.93 1.57 → -1.20 -2.36 1.55", "In -1.56 1.56 -1.56 → -1.06 1.29 -1.32", "In 1.92 -1.57 -1.07 → 1.79 -1.44 -1.08", "O 2.70 0.16 0.30 → 2.68 0.15 0.20", "O 0.30 -2.70 -0.17 → 0.22 -2.53 -0.07", "O -2.49 2.04 2.65 → -2.35 1.93 2.60", "O 0.29 2.46 2.98 → 0.34 2.39 2.98", "In -1.08 1.08 4.04 → -1.05 1.12 4.17", "In -1.09 3.26 1.48 → -1.01 3.34 1.42", "O -2.52 2.61 -0.08 → -2.38 2.43 -0.11", "In -3.65 1.13 1.15 → -3.71 1.12 1.16"]}, "run_times": ["r²SCAN single point, in the DFT code, 2 runs (81 atoms): 9 to 11 s each on 16 vCPUs (AMD EPYC).", "HSE06 single point, in the DFT code, 2 runs (81 atoms): 41 to 53 s each on 16 vCPUs (AMD EPYC).", "RPA+ single point, in the DFT code, 4 runs (81 atoms): 1,971 to 3,983 s each on 32 vCPUs (Intel Xeon).", "CCSD(T) within RPA+ single point, in the DFT code, 2 runs (81 atoms): 5,374 to 7,688 s each on 32 vCPUs (Intel Xeon)."]}